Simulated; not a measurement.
{"material": "TiN(001) on TaN-ended TaN(0001) (ε-TaN structure)", "family": "metal films on conducting carbides and nitrides", "design": {"metal": "TiN(001)", "substrate": "epsilon-TaN(0001):TaN"}, "interface": "TiN(001) on TaN-ended TaN(0001) (ε-TaN structure)", "metal_structure": "rock salt", "model": "A clean film on a clean face, at 0 K. It is strained to a common cell with at least six of its atoms to a layer, and never to a smaller one or a multiple of that, even where the two lattices match, so it usually meets the face at many different sites. The work of adhesion is the work to part them, or twice the metal's surface energy if that is less. The contact angle follows from it by the Young–Dupré equation.", "method": "r²SCAN+rVV10 with PAW at 450 eV, in the DFT code. The learned potential PET-MAD searched for the face's reconstruction and the film's placing, and DFT relaxed the lowest that it found, with the ceramic's lower half held and the film's outer layers rigid. There is no dipole correction. Each material's crystal and surface energy, and an insulator's band edges, were calculated once beforehand, and aren't among this design's timed runs.", "check_against_measurements": {"summary": "The work of adhesion was compared with published wetting, mostly read at second hand (Samsonov 1980, Xiao 1996, Nicholas 1998, Frage 2002, and others). Nearly all is of liquid drops, whose works were divided by 0.78, the median ratio of the liquids' measured tensions to the calculated surface energies. Only six pairs on these crystals were scored, too few for a verdict. Changes between Ag, Cu, Co and Ni on TiN were 0.89 J/m² off, against 1.68 for predicting none. The one change of substrate was 2.7 J/m² off, against a single doubtful angle for Co on ZrN, so the least change is supported only for a change of metal. On TiN and TiC, Ag, Cu, Co and Sn came out 0.5 to 1.2 J/m² too high. Pairs that reacted in the laboratory or were disputed were left out, though some are allowed here, such as Co on TiC. The angle was not scored, and the height is unchecked. Those six are all on the rock salt structure. Two that were found later, Cu on Mo₂C and Ag on Ti₂SnC, were missed by 0.1 and 0.2 J/m². The second was calculated to wet fully, so its value is just twice silver's surface energy. The other structures are unchecked, as are films of Sb, Bi and compounds.", "properties": {"work of adhesion": {"bar": "missed, with an error in a change of 1.30 J/m² where at most 0.45 was allowed, on 4 independent changes where 8 were needed", "least_change_taken_as_resolved": "1.5 J/m²"}}}, "known_limit": "The work to part is the strained film's, while the metal's surface energy is the unstrained one. The contact angle, the cap on the work of adhesion and any interface energy therefore mix the two, and may be biased where the strain changes the film's area by over 5%, as it does in this cell. The size of that bias wasn't calculated.", "warnings": ["This face's ending names its highest atoms, or an ionic crystal's highest cation, which needn't make up its whole outer plane.", "The film is perfectly ordered, and none of its elements is let gather at a face. Its contact angle is only formal."], "caution": "Some of these results are doubtful; see the notes after them.", "work_of_adhesion_J_per_m2": 2.09, "work_to_part_J_per_m2": 2.09, "work_to_part_before_sides_relax_J_per_m2": 4.17, "work_to_part_by_PET_MAD_J_per_m2": 1.29, "given_back_as_sides_relax_J_per_m2": {"film": 1.5, "ceramic": 0.58}, "contact_angle_degrees": 80, "metal_surface_energy_J_per_m2": 1.78, "ceramic_surface_energy_mean_of_both_faces_J_per_m2": 3.96, "first_layer_above_highest_ceramic_atom_angstrom": 2.09, "first_layer_to_nearest_ceramic_atom": {"N–Ta": {"least_angstrom": 2.13, "mean_angstrom": 3.03, "film_atoms": 12, "film_atoms_near_the_least": 3, "near_means_within_angstrom": 0.35}, "N–N": {"least_angstrom": 2.52, "mean_angstrom": 2.66, "film_atoms": 12, "film_atoms_near_the_least": 12, "near_means_within_angstrom": 0.35}, "Ti–Ta": {"least_angstrom": 2.73, "mean_angstrom": 2.97, "film_atoms": 12, "film_atoms_near_the_least": 7, "near_means_within_angstrom": 0.35}, "Ti–N": {"least_angstrom": 2.05, "mean_angstrom": 2.27, "film_atoms": 12, "film_atoms_near_the_least": 8, "near_means_within_angstrom": 0.35}}, "in_the_top_angstrom_of_a_cell_of_the_bare_face": "1 Ta and 3 N", "area_angstrom2": 116.6, "film_principal_strains": [0.0636, 0.0234], "angle_as_laid_between_film_shortest_in_plane_bond_and_face_shortest_repeat_degrees": 0.0, "k_mesh": [3, 2, 1], "crystals": ["TaN is indexed in P-62m, with a = 5.189 Å, c = 2.904 Å, as DFT relaxed it. It started from the Crystallography Open Database's entry 2106407, which PET-MAD relaxed first."], "structure_relaxed_by_PET_MAD": {"cell_angstrom": [[7.784, 4.494, 0.0], [-10.378, 8.988, 0.0], [0.0, 0.0, 26.725]], "elements": ["Ta", "Ta", "Ta", "Ta", "Ta", "N", "N", "N", "N", "N", "N", "N", "N", "N", "N", "N", "N", "N", "N", "N", "Ta", "Ta", "Ta", "Ta", "Ta", "Ta", "Ta", "Ta", "Ta", "Ta", "Ta", "Ta", "Ta", "Ta", "Ta", "N", "N", "N", "N", "N", "N", "N", "N", "N", "N", "N", "N", "N", "N", "N", "Ta", "Ta", "Ta", "Ta", "Ta", "Ta", "Ta", "Ta", "Ta", "Ta", "Ta", "Ta", "Ta", "Ta", "Ta", "N", "N", "N", "N", "N", "N", "N", "N", "N", "N", "N", "N", "N", "N", "N", "Ta", "Ta", "Ta", "Ta", "Ta", "Ta", "Ta", "Ta", "Ta", "Ta", "Ti", "Ti", "Ti", "Ti", "Ti", "Ti", "Ti", "Ti", "Ti", "Ti", "Ti", "Ti", "N", "N", "N", "N", "N", "N", "N", "N", "N", "N", "N", "N", "Ti", "Ti", "Ti", "Ti", "Ti", "Ti", "Ti", "Ti", "Ti", "Ti", "Ti", "Ti", "N", "N", "N", "N", "N", "N", "N", "N", "N", "N", "N", "N", "Ti", "Ti", "Ti", "Ti", "Ti", "Ti", "Ti", "Ti", "Ti", "Ti", "Ti", "Ti", "N", "N", "N", "N", "N", "N", "N", "N", "N", "N", "N", "N", "Ti", "Ti", "Ti", "Ti", "Ti", "Ti", "Ti", "Ti", "Ti", "Ti", "Ti", "Ti", "N", "N", "N", "N", "N", "N", "N", "N", "N", "N", "N", "N"], "positions_angstrom": [[-5.258, 9.313, 12.772], [-2.798, 4.59, 12.727], [0.204, 8.841, 12.675], [-0.108, -0.086, 12.507], [2.732, 4.372, 12.758], [-3.325, 8.921, 12.661], [-0.907, 4.454, 12.581], [2.237, 9.033, 12.732], [-8.549, 8.99, 12.614], [4.734, 4.593, 12.654], [-3.67, 6.424, 12.642], [-1.046, 1.656, 12.534], [1.727, 6.087, 12.749], [-0.818, 10.477, 12.691], [-6.395, 11.021, 12.758], [-6.098, 7.607, 12.537], [4.347, 7.235, 12.506], [-0.971, 7.237, 12.752], [-3.567, 11.586, 12.695], [1.434, 2.857, 12.745], [-5.192, 6.063, 11.331], [5.204, 5.958, 11.177], [0.005, 5.964, 11.392], [-2.549, 10.398, 11.356], [2.482, 1.555, 11.372], [-2.548, 7.499, 11.334], [-0.059, 3.011, 11.342], [2.649, 7.45, 11.34], [-7.802, 7.491, 11.364], [5.182, 3.014, 11.321], [-5.201, 9.039, 9.75], [-2.616, 4.519, 9.76], [0.042, 8.965, 9.8], [-0.008, -0.031, 9.761], [2.595, 4.481, 9.774], [-3.176, 8.976, 9.815], [-0.604, 4.505, 9.822], [2.059, 8.997, 9.833], [-8.365, 8.989, 9.824], [4.613, 4.475, 9.765], [-3.609, 6.274, 9.819], [-0.994, 1.75, 9.767], [1.595, 6.22, 9.841], [-0.982, 10.705, 9.835], [-6.241, 10.764, 9.822], [-6.195, 7.284, 9.816], [4.181, 7.252, 9.771], [-0.989, 7.225, 9.833], [-3.608, 11.685, 9.828], [1.553, 2.76, 9.817], [-5.189, 5.992, 8.369], [5.189, 5.992, 8.369], [0.0, 5.992, 8.369], [-2.594, 10.486, 8.369], [2.594, 1.498, 8.369], [-2.594, 7.49, 8.369], [0.0, 2.996, 8.369], [2.594, 7.49, 8.369], [-7.784, 7.49, 8.369], [5.189, 2.996, 8.369], [-5.189, 8.988, 6.877], [-2.595, 4.494, 6.877], [-0.0, 8.988, 6.877], [-0.0, 0.001, 6.877], [2.594, 4.494, 6.877], [-3.161, 8.988, 6.921], [-0.566, 4.495, 6.921], [2.028, 8.988, 6.921], [-8.35, 8.988, 6.921], [4.623, 4.495, 6.921], [-3.609, 6.251, 6.923], [-1.014, 1.757, 6.923], [1.58, 6.251, 6.923], [-1.014, 10.745, 6.923], [-6.204, 10.745, 6.923], [-6.204, 7.231, 6.92], [4.174, 7.231, 6.92], [-1.015, 7.231, 6.92], [-3.61, 11.725, 6.92], [1.58, 2.737, 6.92], [-5.188, 5.993, 5.5], [5.19, 5.993, 5.5], [0.0, 5.993, 5.5], [-2.594, 10.487, 5.5], [2.595, 1.499, 5.5], [-2.597, 7.49, 5.5], [-0.002, 2.997, 5.5], [2.592, 7.49, 5.5], [-7.786, 7.49, 5.5], [5.187, 2.997, 5.5], [8.915, 7.593, 14.929], [8.156, 4.799, 15.175], [6.26, 8.612, 15.095], [5.251, 6.106, 13.978], [11.722, 6.811, 14.839], [4.285, 12.137, 14.348], [2.48, 9.147, 14.841], [9.691, 10.648, 14.896], [0.549, 12.83, 15.0], [-0.36, 10.084, 15.051], [6.88, 11.474, 14.92], [4.619, 15.545, 14.69], [9.987, 5.799, 15.059], [-1.318, 11.896, 15.05], [7.029, 6.688, 15.046], [6.245, 3.639, 15.056], [2.594, 14.019, 14.815], [5.073, 10.298, 14.883], [3.816, 7.381, 14.99], [10.709, 8.737, 14.832], [1.54, 10.952, 15.044], [0.834, 8.094, 14.898], [7.945, 9.605, 15.038], [5.749, 13.297, 15.009], [10.894, 8.837, 16.975], [10.076, 5.894, 17.094], [7.943, 9.617, 17.095], [6.848, 6.555, 17.065], [6.019, 3.613, 16.984], [5.564, 13.287, 17.02], [4.807, 10.359, 16.994], [3.892, 7.28, 16.92], [2.687, 14.051, 16.938], [1.88, 11.113, 17.003], [0.888, 8.069, 17.058], [-1.351, 11.76, 17.096], [8.95, 7.711, 17.04], [8.019, 4.722, 17.103], [5.896, 8.469, 17.058], [4.997, 5.473, 17.04], [11.952, 6.957, 16.965], [3.724, 12.175, 16.938], [2.836, 9.211, 16.969], [9.799, 10.709, 17.01], [0.709, 12.936, 17.005], [-0.238, 9.928, 17.074], [6.764, 11.453, 17.028], [4.549, 15.187, 16.968], [8.904, 7.705, 19.113], [8.04, 4.71, 19.113], [5.877, 8.454, 19.113], [5.013, 5.458, 19.113], [11.931, 6.956, 19.113], [3.715, 12.199, 19.113], [2.85, 9.203, 19.113], [9.769, 10.701, 19.113], [0.688, 12.948, 19.113], [-0.176, 9.952, 19.113], [6.742, 11.45, 19.113], [4.58, 15.195, 19.113], [9.985, 5.833, 19.113], [-1.258, 11.825, 19.113], [6.958, 6.582, 19.113], [6.094, 3.586, 19.113], [2.634, 14.072, 19.113], [4.796, 10.327, 19.113], [3.932, 7.331, 19.113], [10.85, 8.829, 19.113], [1.77, 11.076, 19.113], [0.905, 8.08, 19.113], [7.823, 9.578, 19.113], [5.661, 13.323, 19.113], [10.85, 8.829, 21.225], [9.985, 5.833, 21.225], [7.823, 9.578, 21.225], [6.958, 6.582, 21.225], [6.094, 3.586, 21.225], [5.661, 13.323, 21.225], [4.796, 10.327, 21.225], [3.932, 7.331, 21.225], [2.634, 14.072, 21.225], [1.769, 11.076, 21.225], [0.905, 8.08, 21.225], [-1.258, 11.825, 21.225], [8.904, 7.705, 21.225], [8.04, 4.71, 21.225], [5.877, 8.454, 21.225], [5.013, 5.458, 21.225], [11.931, 6.956, 21.225], [3.715, 12.199, 21.225], [2.85, 9.203, 21.225], [9.769, 10.701, 21.225], [0.688, 12.948, 21.225], [-0.176, 9.952, 21.225], [6.742, 11.45, 21.225], [4.58, 15.195, 21.225]]}, "structure_relaxed_by_DFT": {"cell_angstrom": [[7.784, 4.494, 0.0], [-10.378, 8.988, 0.0], [0.0, 0.0, 26.725]], "elements": ["Ta", "Ta", "Ta", "Ta", "Ta", "N", "N", "N", "N", "N", "N", "N", "N", "N", "N", "N", "N", "N", "N", "N", "Ta", "Ta", "Ta", "Ta", "Ta", "Ta", "Ta", "Ta", "Ta", "Ta", "Ta", "Ta", "Ta", "Ta", "Ta", "N", "N", "N", "N", "N", "N", "N", "N", "N", "N", "N", "N", "N", "N", "N", "Ta", "Ta", "Ta", "Ta", "Ta", "Ta", "Ta", "Ta", "Ta", "Ta", "Ta", "Ta", "Ta", "Ta", "Ta", "N", "N", "N", "N", "N", "N", "N", "N", "N", "N", "N", "N", "N", "N", "N", "Ta", "Ta", "Ta", "Ta", "Ta", "Ta", "Ta", "Ta", "Ta", "Ta", "Ti", "Ti", "Ti", "Ti", "Ti", "Ti", "Ti", "Ti", "Ti", "Ti", "Ti", "Ti", "N", "N", "N", "N", "N", "N", "N", "N", "N", "N", "N", "N", "Ti", "Ti", "Ti", "Ti", "Ti", "Ti", "Ti", "Ti", "Ti", "Ti", "Ti", "Ti", "N", "N", "N", "N", "N", "N", "N", "N", "N", "N", "N", "N", "Ti", "Ti", "Ti", "Ti", "Ti", "Ti", "Ti", "Ti", "Ti", "Ti", "Ti", "Ti", "N", "N", "N", "N", "N", "N", "N", "N", "N", "N", "N", "N", "Ti", "Ti", "Ti", "Ti", "Ti", "Ti", "Ti", "Ti", "Ti", "Ti", "Ti", "Ti", "N", "N", "N", "N", "N", "N", "N", "N", "N", "N", "N", "N"], "positions_angstrom": [[-5.29, 9.218, 12.636], [-2.697, 4.559, 12.542], [0.14, 8.864, 12.58], [-0.068, -0.052, 12.449], [2.707, 4.412, 12.613], [-3.316, 8.927, 12.658], [-0.776, 4.461, 12.609], [2.166, 9.016, 12.684], [-8.496, 8.986, 12.62], [4.714, 4.589, 12.619], [-3.646, 6.359, 12.619], [-1.048, 1.668, 12.52], [1.697, 6.135, 12.73], [-0.869, 10.507, 12.664], [-6.331, 10.963, 12.697], [-6.171, 7.504, 12.61], [4.314, 7.224, 12.506], [-0.978, 7.217, 12.717], [-3.544, 11.627, 12.63], [1.48, 2.827, 12.718], [-5.208, 6.052, 11.348], [5.207, 5.988, 11.17], [0.022, 5.946, 11.392], [-2.544, 10.403, 11.341], [2.508, 1.524, 11.352], [-2.559, 7.5, 11.336], [-0.054, 3.014, 11.33], [2.642, 7.446, 11.336], [-7.795, 7.489, 11.364], [5.204, 3.023, 11.311], [-5.206, 9.026, 9.756], [-2.61, 4.521, 9.753], [0.027, 8.964, 9.781], [-0.0, -0.021, 9.738], [2.593, 4.485, 9.763], [-3.171, 8.978, 9.819], [-0.581, 4.5, 9.818], [2.056, 8.995, 9.835], [-8.353, 8.982, 9.815], [4.631, 4.477, 9.772], [-3.622, 6.283, 9.825], [-0.999, 1.756, 9.757], [1.586, 6.242, 9.842], [-0.995, 10.721, 9.829], [-6.235, 10.778, 9.829], [-6.203, 7.264, 9.824], [4.169, 7.243, 9.768], [-0.999, 7.211, 9.836], [-3.604, 11.686, 9.818], [1.56, 2.738, 9.821], [-5.189, 5.992, 8.369], [5.189, 5.992, 8.369], [0.0, 5.992, 8.369], [-2.594, 10.486, 8.369], [2.594, 1.498, 8.369], [-2.594, 7.49, 8.369], [0.0, 2.996, 8.369], [2.594, 7.49, 8.369], [-7.784, 7.49, 8.369], [5.189, 2.996, 8.369], [-5.189, 8.988, 6.877], [-2.595, 4.494, 6.877], [-0.0, 8.988, 6.877], [-0.0, 0.001, 6.877], [2.594, 4.494, 6.877], [-3.161, 8.988, 6.921], [-0.566, 4.495, 6.921], [2.028, 8.988, 6.921], [-8.35, 8.988, 6.921], [4.623, 4.495, 6.921], [-3.609, 6.251, 6.923], [-1.014, 1.757, 6.923], [1.58, 6.251, 6.923], [-1.014, 10.745, 6.923], [-6.204, 10.745, 6.923], [-6.204, 7.231, 6.92], [4.174, 7.231, 6.92], [-1.015, 7.231, 6.92], [-3.61, 11.725, 6.92], [1.58, 2.737, 6.92], [-5.188, 5.993, 5.5], [5.19, 5.993, 5.5], [0.0, 5.993, 5.5], [-2.594, 10.487, 5.5], [2.595, 1.499, 5.5], [-2.597, 7.49, 5.5], [-0.002, 2.997, 5.5], [2.592, 7.49, 5.5], [-7.786, 7.49, 5.5], [5.187, 2.997, 5.5], [8.903, 7.578, 14.77], [8.143, 4.776, 15.128], [6.259, 8.616, 14.998], [5.218, 6.073, 13.941], [11.709, 6.793, 14.724], [4.255, 12.15, 14.343], [2.443, 9.103, 14.746], [9.706, 10.629, 14.811], [0.528, 12.789, 14.828], [-0.377, 10.067, 15.013], [6.884, 11.48, 14.839], [4.614, 15.489, 14.542], [9.982, 5.814, 15.003], [-1.343, 11.878, 14.97], [7.024, 6.682, 15.008], [6.264, 3.62, 14.987], [2.635, 14.006, 14.742], [5.099, 10.309, 14.887], [3.696, 7.323, 14.944], [10.699, 8.728, 14.761], [1.511, 10.927, 14.998], [0.795, 8.109, 14.844], [7.939, 9.61, 14.999], [5.733, 13.291, 14.961], [10.924, 8.864, 16.882], [10.099, 5.916, 17.018], [7.966, 9.592, 17.029], [6.752, 6.514, 16.984], [5.982, 3.544, 16.881], [5.537, 13.239, 16.969], [4.77, 10.288, 16.902], [3.854, 7.288, 16.84], [2.701, 14.058, 16.813], [1.913, 11.142, 16.91], [0.881, 8.102, 16.982], [-1.368, 11.739, 17.021], [8.98, 7.718, 16.949], [8.01, 4.714, 17.025], [5.872, 8.445, 16.96], [4.983, 5.456, 16.939], [11.943, 6.941, 16.861], [3.72, 12.164, 16.828], [2.824, 9.206, 16.886], [9.767, 10.708, 16.933], [0.699, 12.934, 16.877], [-0.262, 9.913, 16.999], [6.776, 11.442, 16.952], [4.548, 15.171, 16.897], [8.894, 7.694, 19.027], [8.03, 4.698, 19.027], [5.868, 8.443, 19.027], [5.003, 5.447, 19.027], [11.922, 6.945, 19.027], [3.706, 12.188, 19.027], [2.841, 9.192, 19.027], [9.759, 10.69, 19.027], [0.679, 12.936, 19.027], [-0.186, 9.941, 19.027], [6.732, 11.439, 19.027], [4.57, 15.183, 19.027], [9.976, 5.821, 19.027], [-1.267, 11.813, 19.027], [6.949, 6.57, 19.027], [6.084, 3.574, 19.027], [2.624, 14.06, 19.027], [4.787, 10.315, 19.027], [3.922, 7.319, 19.027], [10.84, 8.817, 19.027], [1.76, 11.064, 19.027], [0.895, 8.068, 19.027], [7.814, 9.566, 19.027], [5.651, 13.311, 19.027], [10.84, 8.817, 21.14], [9.976, 5.821, 21.14], [7.814, 9.566, 21.14], [6.949, 6.57, 21.14], [6.084, 3.574, 21.14], [5.651, 13.311, 21.14], [4.787, 10.315, 21.14], [3.922, 7.319, 21.14], [2.624, 14.06, 21.14], [1.76, 11.064, 21.14], [0.895, 8.068, 21.14], [-1.267, 11.813, 21.14], [8.894, 7.694, 21.14], [8.03, 4.698, 21.14], [5.868, 8.443, 21.14], [5.003, 5.447, 21.14], [11.922, 6.945, 21.14], [3.706, 12.188, 21.14], [2.841, 9.192, 21.14], [9.759, 10.69, 21.14], [0.679, 12.936, 21.14], [-0.186, 9.941, 21.14], [6.732, 11.439, 21.14], [4.57, 15.183, 21.14]]}, "notes_on_the_results": {"warnings": ["The first layer has been pulled out of shape. For 1 of its 12 Ti, the nearest atom of the film's other layers is 3.07 Å away, against 2.11 Å as it was laid. Parting the film just behind that layer wasn't calculated."]}, "run_times": ["search of a film's placings with PET-MAD (186 atoms): 143 s on 16 vCPUs (Intel Xeon).", "r²SCAN+rVV10 relaxation of a slab, 5 runs (90 to 186 atoms): 52 to 973 s each on 16 vCPUs (AMD EPYC, Intel Xeon)."]}